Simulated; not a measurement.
{"formula": "K2BH4", "space_group": "P2_1/m", "property": "band gap", "method": {"name": "HSE06, without phonons or spin–orbit coupling", "program": "dft", "known_error": "In our tests HSE06 closed several narrow gaps, of up to 0.3 eV, and an optical one of 0.75 eV. A zero can also be false where the real crystal has a lower symmetry."}, "values": {"band_gap_eV": 0.0}, "structure": {"cell": {"a": 7.729, "b": 4.619, "c": 8.458, "beta": 107.34}, "sites": [["K", "2e", 0.0057, 0.25, 0.2503], ["K", "2e", 0.4891, 0.25, 0.7422], ["B", "2e", 0.7554, 0.25, 0.5048], ["H", "2e", 0.7062, 0.25, 0.3528], ["H", "2e", 0.9215, 0.25, 0.5557], ["H", "4f", 0.304, 0.5334, 0.446]], "relaxed_in": "r²SCAN+rVV10", "starting_structure": "a calculated one from the Alexandria database"}, "ground_state": {"method": "r²SCAN+rVV10", "program": "dft", "energy_above_hull_meV_per_atom": 33, "band_gap_eV": 0.0, "magnetic_order": "none"}, "run_times": {"this_property": ["HSE06 single point with band energies (14 atoms, 54 k-points, bands at 8 k-points): 9 s on 16 vCPUs (Intel Xeon)."]}}